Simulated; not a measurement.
{"formula": "Ag2FeGeS4", "space_group": "I-42m", "property": "band gap", "method": {"name": "HSE06, without phonons or spin–orbit coupling", "program": "dft", "known_error": "In our tests on 44 magnetic insulators of 3d metals, HSE06 missed the measured gap, mostly an edge of absorption, by 0.7 eV on average, and was usually too wide."}, "notes": ["Whether the gap is direct is judged in the zone of the magnetic cell, which is twice as large as the crystal's primitive cell and folds its bands.", "HSE06 can open a false gap in a magnetic chalcogenide, pnictide or intermetallic compound of V, Cr, Fe, Co or Ni that is really a metal, or make a real gap far too wide: in one of our tests three times the measured one.", "The remaining notes are on the crystal's structure and ground state.", "r²SCAN can choose the wrong magnetic order, or give one to a crystal that really has none."], "structure": {"cell": {"a": 5.372, "c": 11.851}, "sites": [["Ag", "4d", 0, 0.5, 0.25], ["Fe", "2a", 0, 0, 0], ["Ge", "2b", 0, 0, 0.5], ["S", "8i", 0.2436, 0.2436, 0.3919]], "relaxed_in": "r²SCAN", "starting_structure": "a calculated one from the Open Quantum Materials Database"}, "values": {"band_gap_eV": 2.17, "gap_type": "direct", "least_direct_gap_eV": 2.17}, "ground_state": {"method": "r²SCAN", "program": "dft", "energy_above_hull_meV_per_atom": 14, "band_gap_eV": 0.89, "magnetic_order": "antiferromagnetic"}, "run_times": {"this_property": ["HSE06 single point with band energies (16 atoms, 25 k-points, bands at 7 k-points, spin-polarised): 77 s on 16 vCPUs (AMD EPYC)."]}}